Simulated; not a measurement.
{"series": "Core levels after adsorption of H2O on hydroxylated SiO₂", "what_changes": "its form and face", "about": "These values are gathered from the members' own records, and the series may have further members that aren't given here. A pair of members is compared in the methods that have both. The methods disagree on it if two put it in opposite orders, each by more than any stated margin, and it's otherwise too close to tell if one is within that margin. Signs are counted likewise. A percentage is null where the mean size is within the margin. Agreement between methods doesn't show that they're right.", "quantities": [{"quantity": "O 1s binding energy from the clean face's vacuum level, in eV", "methods_and_checks": ["Plane-wave PAW DFT in VASP 6.6.1, as the difference of total energies with and without a core hole, corrected on a surface for the hole's periodic images. Each functional takes the same structure, which r²SCAN+rVV10 in our DFT code relaxed, mostly from a learned potential's proposal. Each element's binding energies are tied to one measured line, so the functionals' agreement on their size shows little, and it's their changes between members that test them. The runs have a frozen core, and on our test molecules r²SCAN's 2p shifts of Al, Si, P and S were on average 6 to 7% larger than all-electron PySCF's, by up to 0.6 eV, and some metals' were off by as large a share or more. A small shift whose initial- and final-state parts nearly cancel can be off by a larger one. A member with unlike atoms of an element gives the sort that its note names. Unless the quantity names an element, that atom can be of another element from one member to the next, as the one that binds comes first. Outside metals each face has its own zero, its vacuum level, so a change of binding energy between faces includes that of their potentials, and spectra wouldn't show it as it stands. Members can differ in their site and coverage, and their own records have the known errors."], "members": [{"member": "α-cristobalite SiO₂(101) with 4.9 single silanols per nm²", "note": "1s of O in H2O (which has no bond to the surface), bonded to 2 H; its sort is unchecked against measurements", "r²SCAN": 539.8, "HSE06": 539.79, "PBEsol": 539.76}, {"member": "amorphous SiO₂ with 4.1 OH per nm²", "note": "1s of O in H2O (which has no bond to the surface), bonded to 2 H; its sort is unchecked against measurements", "r²SCAN": 539.18, "HSE06": 539.17, "PBEsol": 539.09}], "agreement": {"margin": 0.1, "all methods": {"on_each_member's_sign": {"agree": 2, "disagree": 0}, "on_each_pair's_order": {"agree": 1, "disagree": 0}}, "HSE06 against r²SCAN": {"on_each_member's_sign": {"agree": 2, "disagree": 0}, "on_each_pair's_order": {"agree": 1, "disagree": 0}, "mean_difference": -0.01, "mean_absolute_difference_as_percent_of_the_mean_size": 0.0, "mean_absolute_difference_in_changes_between_members_as_percent_of_their_mean_size": 0.0}, "PBEsol against r²SCAN": {"on_each_member's_sign": {"agree": 2, "disagree": 0}, "on_each_pair's_order": {"agree": 1, "disagree": 0}, "mean_difference": -0.065, "mean_absolute_difference_as_percent_of_the_mean_size": 0.0, "mean_absolute_difference_in_changes_between_members_as_percent_of_their_mean_size": 8.1}}}, {"quantity": "shift from free H2O's O bonded to 2 H, in eV", "methods_and_checks": ["Plane-wave PAW DFT in VASP 6.6.1, as the difference of total energies with and without a core hole, corrected on a surface for the hole's periodic images. Each functional takes the same structure, which r²SCAN+rVV10 in our DFT code relaxed, mostly from a learned potential's proposal. Each element's binding energies are tied to one measured line, so the functionals' agreement on their size shows little, and it's their changes between members that test them. The runs have a frozen core, and on our test molecules r²SCAN's 2p shifts of Al, Si, P and S were on average 6 to 7% larger than all-electron PySCF's, by up to 0.6 eV, and some metals' were off by as large a share or more. A small shift whose initial- and final-state parts nearly cancel can be off by a larger one. A member with unlike atoms of an element gives the sort that its note names. Unless the quantity names an element, that atom can be of another element from one member to the next, as the one that binds comes first. Outside metals each face has its own zero, its vacuum level, so a change of binding energy between faces includes that of their potentials, and spectra wouldn't show it as it stands. Members can differ in their site and coverage, and their own records have the known errors."], "members": [{"member": "α-cristobalite SiO₂(101) with 4.9 single silanols per nm²", "note": "1s of O in H2O (which has no bond to the surface), bonded to 2 H; counted from free H2O's O bonded to 2 H; its sort is unchecked against measurements", "r²SCAN": -0.1, "HSE06": -0.11, "PBEsol": -0.14}, {"member": "amorphous SiO₂ with 4.1 OH per nm²", "note": "1s of O in H2O (which has no bond to the surface), bonded to 2 H; counted from free H2O's O bonded to 2 H; its sort is unchecked against measurements", "r²SCAN": -0.72, "HSE06": -0.73, "PBEsol": -0.81}], "agreement": {"margin": 0.1, "all methods": {"on_each_member's_sign": {"agree": 1, "disagree": 0, "too_close_to_tell": 1}, "on_each_pair's_order": {"agree": 1, "disagree": 0}}, "HSE06 against r²SCAN": {"on_each_member's_sign": {"agree": 1, "disagree": 0, "too_close_to_tell": 1}, "on_each_pair's_order": {"agree": 1, "disagree": 0}, "mean_difference": -0.01, "mean_absolute_difference_as_percent_of_the_mean_size": 2.4, "mean_absolute_difference_in_changes_between_members_as_percent_of_their_mean_size": 0.0}, "PBEsol against r²SCAN": {"on_each_member's_sign": {"agree": 1, "disagree": 0, "too_close_to_tell": 1}, "on_each_pair's_order": {"agree": 1, "disagree": 0}, "mean_difference": -0.065, "mean_absolute_difference_as_percent_of_the_mean_size": 15.9, "mean_absolute_difference_in_changes_between_members_as_percent_of_their_mean_size": 8.1}}}]}